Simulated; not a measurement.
{"formula": "YPO4", "space_group": "I4_1/amd", "property": "an insulator's gap by GW with its levels iterated, and r²SCAN's screening held", "method": {"name": "evGW₀, starting from the crystal as relaxed in r²SCAN", "program": "VASP 6.6.1; our DFT code", "as_run": ["evGW₀, by VASP on top of our DFT code's G₀W₀, on the structure that r²SCAN relaxed in our DFT code, without spin–orbit coupling or phonons. The levels in G are iterated, while the orbitals and the screening stay r²SCAN's."], "by_quantity": ["band gap, least direct gap: evGW₀"], "in_general": "The quasiparticle levels are put back into the Green's function until they reproduce themselves, while the orbitals and the screening stay r²SCAN's. That suits s and p semiconductors, and fails where r²SCAN's bands are poor. Spin–orbit coupling and phonons are left out. On nine simple solids it missed measured gaps, with phonons' effect removed, by 0.1 eV on average and 0.4 at worst. Our DFT code calculates the first step and VASP the further cycles. Our own scripts extrapolate the first step in plane waves and k-points, add the cycles' change, and interpolate onto denser bands."}, "notes": ["evGW₀, by VASP on top of our DFT code's G₀W₀, on the structure that r²SCAN relaxed in our DFT code, without spin–orbit coupling or phonons. The levels in G are iterated, while the orbitals and the screening stay r²SCAN's."], "structure": {"origin_choice": 2, "cell": {"a": 6.904, "c": 6.025}, "sites": [["Y", "4a", 0, 0.75, 0.125], ["P", "4b", 0, 0.25, 0.375], ["O", "16h", 0, 0.0754, 0.2157]], "relaxed_in": "r²SCAN", "starting_structure": "a measured one from the Crystallography Open Database"}, "values": {"band_gap_by_evGW₀_in_eV": 9.61, "least_direct_gap_by_evGW₀_in_eV": 9.64}, "notes_on_the_results": {"notes": ["Band gap by evGW₀: 9.61 eV, indirect, from Γ to a point near k = (0.36, 0.36, 0). The least direct gap is 9.64 eV, at Γ. Other k-points, in another valley or along a flat band, lie so near an edge in energy that whether the gap is direct is too close to tell. Taken at face value, the valence band is 0.02 eV lower at a point near k = (0.05, 0, 0.24) than at Γ, and the conduction band is 0.03 eV higher at Γ than at a point near k = (0.36, 0.36, 0). Here k is in the reciprocal axes of the conventional cell.", "Between the two edge states r²SCAN gives a gap of 6.58 eV, one step of GW from it gives 9.26 and evGW₀ gives 9.61.", "One step keeps only the share Z of the correction, 0.80 at the top and 0.85 at the bottom, and iterating the levels restores part of the rest.", "Convergence: the first step is our DFT code's, extrapolated in its k-mesh and basis, with a remainder that is fitted to higher cutoffs in small cells. What the cycles add to it is VASP's, on 32 k-points with the screening cut off at 100 eV. The numerical error is about ±0.12 eV, its largest part from the first step's extrapolations."], "on_the_method": {"caveats": ["The numerical error is about ±0.12 eV, its largest part from the first step's extrapolations."], "uncertainty_of_the_calculation": {"band gap": "0.12 eV"}}}, "run_times": {"this_calculation": ["Our DFT code, G₀W₀@r²SCAN quasiparticle energies with their ground state, 6 runs (12 atoms): from 13 s (4 k-points, 366 bands, 100 eV screening cutoff) to 7.6 min (4×4×4 k-mesh, 366 bands, 100 eV screening cutoff) on 4 vCPUs, summing to 16 min.", "Our DFT code, r²SCAN single point with band energies (12 atoms, 4×4×4 k-mesh, bands at 10 k-points): 5 s on 4 vCPUs (Intel Xeon)."]}}